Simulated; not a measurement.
{"formula": "Y5Sc3Se8", "space_group": "R-3m", "property": "plasma frequency and Fermi velocity", "method": {"name": "r²SCAN", "program": "The DFT code and BoltzTraP2 26.3.1", "known_error": "In our tests on 28 metals, its plasma frequencies missed the measured ones by 13% in the median and were mostly too high, most of all in the magnets Fe and FeSn, at 1.7 and 2.6 times the measured."}, "notes": ["BoltzTraP2 interpolated the bands from 3281 irreducible k-points. The sums over the Fermi surface are at 300 K, without spin–orbit coupling. The plasma frequency is Drude's, unscreened. All electrons are taken to have one mean free path λ, which isn't calculated. Correlations that make electrons heavier are left out."], "values": {"plasma_frequency_eV": 5.41, "rms_fermi_velocity_1e5_m_per_s": 6.8, "resistivity_times_mean_free_path_1e-16_ohm_m2": 12.1, "lowest_plasma_frequency_eV": 5.4, "highest_plasma_frequency_eV": 5.42, "resistivity_times_mean_free_path_along_best_axis_1e-16_ohm_m2": 12.1, "resistivity_times_mean_free_path_along_worst_axis_1e-16_ohm_m2": 12.1}, "structure": {"cell": {"a": 7.998, "c": 19.574}, "sites": [["Y", "3a", 0, 0, 0], ["Y", "3b", 0, 0, 0.5], ["Y", "9d", 0.5, 0, 0.5], ["Sc", "9e", 0.5, 0, 0], ["Se", "6c", 0, 0, 0.2552], ["Se", "18h", 0.1632, 0.8368, 0.5868]], "relaxed_in": "r²SCAN", "starting_structure": "a calculated one from the Alexandria database"}, "ground_state": {"method": "r²SCAN", "program": "dft", "energy_above_hull_meV_per_atom": 27, "magnetic_order": "none"}, "notes_on_the_results": {"notes": ["The plasma frequency is 5.40 eV in the ab plane and 5.42 along c, with a root mean square of 5.41. On their own k-mesh, these sums have 0.55 states per eV and atom at the Fermi level."]}, "run_times": {"this_property": ["r²SCAN single point with band energies, 13 runs (16 atoms, 5×5×5 k-mesh): from 11 s (bands at 32 k-points) to 1.9 min (bands at 1,094 k-points) on 16 vCPUs, summing to 10 min.", "BoltzTraP2, band interpolation and Boltzmann transport, 5 runs (16 atoms, 10 bands): from 3 s (32 irreducible k-points) to 12 s (1,156 irreducible k-points) on 4 vCPUs (Intel Xeon), summing to 32 s.", "BoltzTraP2, band interpolation and Boltzmann transport (16 atoms, 10 bands, 3,281 irreducible k-points): 53 s on 32 vCPUs (AMD EPYC).", "Together these used 3.2 vCPU-hours."]}}